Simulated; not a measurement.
{"formula": "WSe2", "space_group": "P6_3/mmc", "property": "a dopant's or impurity's charge states, levels and formation energy", "of": {"defect": "Mo on W's site"}, "series": ["Guests on W's site in WSe2 (P6_3/mmc)", "Mo on W's site in different crystals"], "results": {"r²SCAN+rVV10": {"method": {"name": "r²SCAN+rVV10 supercell at one k-point, searched from several starting structures in PBEsol, corrected for its size, and set against HSE06's band edges, with the energies of the states that are stable or nearly so from a larger supercell of 114 atoms at four k-points", "program": "VASP 6.6.1 for the supercells and the alignment of the band edges, and our DFT code for the host's permittivities, gap in HSE06 and competing phases, with our own scripts for the search, the relaxations and the size correction", "known_error": "As it's run here, against 33 measured levels of 4d and 5d metals on a site (21 in Si or Ge), this method was 0.18 eV off on average, or 14% of the gap (35% at worst), and mostly too high, where guessing mid-gap is 26% off. Any that it didn't find in the gap (5) count as at its edge. That passed our mark. The tests of the method as it's run here weren't blind: the calculation, and our rules for which values count, were refined after results on those cases had been seen, though nothing was fitted to them. Formation energies were checked only for 8 interstitial 3d metals in Si, and were 0.43 eV (16%) from measured ones on average, and mostly too low.", "formation_energies": "They are VASP's, all raised by 0.02 eV, which is our DFT code's difference from it on single points at a charge of 0, each with its own elements. That is because VASP's PAW files here are lighter."}, "values": {"host_band_gap_in_HSE06_eV": 1.5, "stable_charges": [0], "further_charges_may_be_stable": true, "transition_levels": [], "formation_energy_with_fermi_level_at_valence_band_top_eV": {"0": 0.01}, "formation_energy_with_fermi_level_in_mid_gap_eV": 0.01, "growth_for_these_energies": {"favours_the_defect": "most", "chemical_potentials_from_elements_at_0_K_eV": {"Mo": -0.45, "W": 0.0}, "in_equilibrium_with": ["solid W₂MoSe₆ from our own calculations"]}}, "bader_charges": {"method": "Bader's partition of r²SCAN+rVV10's density in our DFT code, on VASP's structures and spins, in units of e. They are usually much smaller than formal charges.", "by_the_cell's_charge": {"0": {"guest": 1.06, "atom_that_it_replaces": 1.18, "nearest_neighbours": [{"element": "Se", "count": 6, "mean_charge": -0.57, "in_the_perfect_crystal": -0.59}]}}}, "second_code": {"method": "Our DFT code repeated the stable states in r²SCAN+rVV10 as single points on VASP's structures and spins, with its own PAW files and its own energies of the elements. It then searched each for a lower electronic state, with the spin free and the atoms held. The structures, the band edges, any change in a larger supercell and any hydrogen-like estimate are taken from the first calculation, so those aren't checked.", "formation_energy_from_the_elements_in_mid_gap": {"VASP_eV": -0.46, "dft_eV": -0.44, "difference_as_percent": 3.5}, "search_by_charge": {"0": "It found no state more than 0.05 eV lower."}}}, "HSE06": {"method": {"name": "HSE06 supercell at one k-point, with the atoms relaxed from where r²SCAN+rVV10 left them after a search in PBEsol, and corrected for its size, with r²SCAN+rVV10's changes of energy in a larger supercell of 114 atoms at four k-points", "program": "Our DFT code, after the semilocal runs in VASP 6.6.1, with our own scripts for the search, the relaxations and the size correction", "known_error": "As it's run here, against 33 measured levels of 4d and 5d metals on a site (21 in Si or Ge), this method was 0.12 eV off on average, or 10% of the gap (32% at worst), and mostly too high, where guessing mid-gap is 26% off. Any that it didn't find in the gap (6) count as at its edge. That passed our mark. The tests of the method as it's run here weren't blind: the calculation, and our rules for which values count, were refined after results on those cases had been seen, though nothing was fitted to them."}, "values": {"host_band_gap_eV": 1.51, "stable_charges": [0], "further_charges_may_be_stable": true, "transition_levels": []}}, "DD-RSH-CAM": {"method": {"name": "DD-RSH-CAM supercell at one k-point, with the atoms relaxed from where r²SCAN+rVV10 left them after a search in PBEsol, and corrected for its size, with r²SCAN+rVV10's changes of energy in a larger supercell of 114 atoms at four k-points", "program": "Our DFT code, after the semilocal runs in VASP 6.6.1, with our own scripts for the search, the relaxations and the size correction", "known_error": "As it's run here, against 31 measured levels of 4d and 5d metals on a site (21 in Si or Ge), this method was 0.17 eV off on average, or 13% of the gap (32% at worst), and mostly too high, where guessing mid-gap is 25% off. Any that it didn't find in the gap (6) count as at its edge. That passed our mark. It gave no value for 2 more. The tests of the method as it's run here weren't blind: the calculation, and our rules for which values count, were refined after results on those cases had been seen, though nothing was fitted to them."}, "values": {"host_band_gap_eV": 1.51, "stable_charges": [0], "further_charges_may_be_stable": true, "transition_levels": []}}}, "agreement": "The functionals r²SCAN+rVV10, HSE06 and DD-RSH-CAM agree that this defect stays neutral, with no donor or acceptor level. Further charges may be stable in each. These results aren't independent: the hybrids start from r²SCAN+rVV10's structures and spins, or from each other's, and try no other charge, and r²SCAN+rVV10 takes HSE06's band edges.", "formation_energy_from_the_elements_in_mid_gap": {"about": "The guest comes from its element at 0 K, and any atom that it replaces returns to its own, so no compound limits their chemical potentials. The Fermi level is in the middle of HSE06's gap, and each method has its own lowest charge there. The elements have r²SCAN's structures and magnetic orders in each method, but for weak moments and moves worth under 0.05 eV, and any change that r²SCAN found in a larger supercell is added in each. Unless it's noted otherwise, the r²SCAN and rev-vdW-DF2 values are VASP's, shifted by our DFT code's difference from it on single points in r²SCAN. The HSE06 value comes from the same code and supercells as its levels, with no dispersion forces. The rev-vdW-DF2 value comes from single points in VASP on r²SCAN's structures and spins, at each charge within 0.5 eV of the lowest in r²SCAN. HSE06's and rev-vdW-DF2's formation energies haven't been checked against measurements. HSE06's value rests on elemental Mo and W, and a hybrid is poorly suited to a metal with partly filled d bands.", "r²SCAN+rVV10": {"program": "VASP, shifted towards our DFT code", "charge": 0, "energy_eV": -0.44}, "HSE06": {"program": "our DFT code", "charge": 0, "energy_eV": -0.39, "by_charge_with_fermi_level_at_valence_band_top_eV": {"0": -0.39}}, "rev-vdW-DF2": {"program": "VASP, shifted towards our DFT code", "charge": 0, "energy_eV": -0.41}, "agreement": {"on_the_sign": "they agree", "spread_eV": 0.05, "spread_as_percent_of_the_mean_size": 12}}, "explaining_quantities": {"about": "These are for the first supercell, and the charges that came out stable, except those whose energy is only an estimate. Each functional relaxes from the last one's structure, and stops once it's predicted to gain under 8 meV more (16 in r²SCAN, after its first step), so distances may be a few hundredths of an Å off its own minimum, or still the last one's. One k-point can split bonds that should be equal, by as much as 6% for a soft centre in a narrow gap, and so a splitting of that size doesn't show a real distortion. A guest's move off its site may be false too. Orbitals are Kohn–Sham ones at the supercell's one k-point, which misses the band edges, and count from that functional's own valence-band top with no correction for the cell's charge, so they aren't transition levels. The nearest atoms needn't all be bonded.", "host_band_edges_on_r²SCAN+rVV10's_structure_with_the_mean_potentials_aligned": {"r²SCAN+rVV10": {"valence_band_top_eV": 0.0, "conduction_band_bottom_eV": 1.12}, "HSE06": {"valence_band_top_eV": -0.2, "conduction_band_bottom_eV": 1.3}}, "host_static_permittivity_in_r²SCAN_principal_values": [6.3, 14.6, 14.6], "r²SCAN+rVV10": {"moments_and_shares": "within VASP's atomic spheres", "nearest_atoms_of_the_replaced_atom_Å": {"Se": [2.52, 2.52, 2.53, 2.53, 2.53, 2.53]}, "by_charge": {"0": {"no_atom_moved_in_this_functional": true, "nearest_atoms_Å": {"Se": [2.52, 2.52, 2.53, 2.53, 2.53, 2.53]}, "guest_off_its_site_Å": 0.0, "largest_move_of_a_host_atom_Å": 0.01, "the_cell's_moment_μB": 0, "highest_filled_orbital": {"eV": -0.26, "percent_on_the_guest": 5}, "lowest_empty_orbital": {"eV": 1.46, "percent_on_the_guest": 11}}}}, "HSE06": {"moments_and_shares": "Hirshfeld's and Voronoi's, in our DFT code", "nearest_atoms_of_the_replaced_atom_Å": {"Se": [2.52, 2.52, 2.52, 2.52, 2.52, 2.52]}, "by_charge": {"0": {"no_atom_moved_in_this_functional": true, "nearest_atoms_Å": {"Se": [2.52, 2.52, 2.52, 2.52, 2.52, 2.52]}, "guest_off_its_site_Å": 0.0, "largest_move_of_a_host_atom_Å": 0.01, "the_cell's_moment_μB": 0, "highest_filled_orbital": {"eV": -0.3, "percent_on_the_guest": 4}, "lowest_empty_orbital": {"eV": 1.86, "percent_on_the_guest": 8}}}}, "DD-RSH-CAM": {"moments_and_shares": "Hirshfeld's and Voronoi's, in our DFT code", "nearest_atoms_of_the_replaced_atom_Å": {"Se": [2.52, 2.52, 2.52, 2.52, 2.52, 2.52]}, "by_charge": {"0": {"no_atom_moved_in_this_functional": true, "nearest_atoms_Å": {"Se": [2.52, 2.52, 2.52, 2.52, 2.52, 2.52]}, "guest_off_its_site_Å": 0.0, "largest_move_of_a_host_atom_Å": 0.01, "the_cell's_moment_μB": 0, "highest_filled_orbital": {"eV": -0.28, "percent_on_the_guest": 4}, "lowest_empty_orbital": {"eV": 1.87, "percent_on_the_guest": 8}}}}}, "structure": {"host": {"relaxed_in": "r²SCAN+rVV10", "relaxed_by": "our DFT code", "cell": {"a": 3.3, "c": 13.151}, "sites": [["W", "2c", "1/3", "2/3", 0.25], ["Se", "4f", "1/3", "2/3", 0.6234]], "starting_structure": "a measured one from the Crystallography Open Database"}, "defect_in_r²SCAN+rVV10": {"supercell_vectors_Å": [[9.9, 0.0, 0.0], [4.95, 8.574, 0.0], [0.0, 0.0, 13.151]], "the_16_nearest_atoms_from_the_guest_by_charge_Å": {"0": [["Se", -1.65, -0.95, 1.66], ["Se", -1.65, -0.95, -1.66], ["Se", 0.01, 1.91, -1.65], ["Se", 1.66, -0.95, 1.66], ["Se", 1.66, -0.95, -1.66], ["Se", 0.01, 1.91, 1.66], ["W", 3.3, 0.0, 0.0], ["W", -3.3, 0.0, 0.0], ["W", -1.65, -2.86, 0.0], ["W", 1.65, 2.86, 0.0], ["W", -1.65, 2.86, 0.0], ["W", 1.65, -2.86, 0.0], ["Se", 0.01, -3.8, -1.66], ["Se", 0.01, -3.8, 1.66], ["Se", -3.29, 1.91, -1.66], ["Se", -3.29, 1.91, 1.66]]}}}, "notes": {"on all the methods": ["Charges from +2 to 0 were calculated, in a supercell of 54 atoms whose images lie 9.9 Å apart. There, at one mean-value k-point, away from Γ, VASP relaxed 15 defect structures with PBEsol, and then, with r²SCAN+rVV10, the best at each charge that the defect held. A relaxation stops, often at its first step in the second functional, once it is predicted to gain under 4 meV more in the first or 8 meV in the second (16 after its first step), and that gain is counted. One that runs out of steps may have up to 50 meV left. The size correction (after Kumagai and Oba) uses a static permittivity of 6.4 to 14.6 by axis. That correction takes the crystal as uniform, and served for the search's comparisons of sites, structures and spins in PBEsol and r²SCAN+rVV10, and for relaxation energies. For the formation energies and levels it was then replaced, in each functional and supercell, by a like correction for a Gaussian charge in a stack of dielectric slabs, one for each layer, with 0.7 Å of vacuum between them and the same overall permittivities. That includes a dipole across the nearest gap between layers, whose size was matched to the far atoms' potentials. None of the tests against measurements used the slabs. Of the structures in PBEsol, 4 began from random distortions, at a charge of 0. Where PBEsol left other forms near the best there, the lowest few were relaxed in r²SCAN+rVV10 too. That stage found no clearly lower state that is counted.", "Only the nearest neighbours are listed, so longer bonds may be left out.", "Every value leaves out spin–orbit coupling, which in r²SCAN+rVV10 narrows the host's gap by 0.08 eV (7%).", "The host was relaxed with its symmetry kept. On a coarser k-mesh that both codes took, VASP's gap with the supercell's PAW files differs from our DFT code's in HSE06 by +0.019 eV (+1.3%), and in DD-RSH-CAM by +0.040 eV (+2.7%).", "DD-RSH-CAM's share of exact exchange comes from the electronic permittivity in r²SCAN, and wasn't made self-consistent. Fitted to the screening in the random-phase approximation on r²SCAN's bands, its inverse range is 1.36 Å⁻¹.", "The search can still miss a lower structure. In 91 settled defects of a random sample, twelve further random starting structures at each charge that they held lowered the least energy at some Fermi level by over 0.1 eV in 11, in r²SCAN's first supercell. The median of those falls was 0.4 eV (17% of the gap), and the largest 1.9 eV. Counting unstable charges too, 27 of 424 states fell by over 0.1 eV. This record's values include no such further random structures.", "To scale any error here, 0.1 eV is 6.7% of this crystal's gap in HSE06. The tests and other runs of ours that the methods' notes cite mostly used earlier builds of the programs."], "on r²SCAN+rVV10": ["Aligned by the mean electrostatic potential, HSE06's valence-band top lies 0.20 eV below r²SCAN+rVV10's, and its conduction-band bottom 0.18 eV above r²SCAN+rVV10's, whose gap is 1.12 eV with the supercell's settings. Unless it is said below, a deep level stays put while those edges move, so its depth changes by that edge's shift.", "With r²SCAN+rVV10, VASP also relaxed the states that are stable or nearly so in a larger supercell, of 114 atoms whose images lie 14.4 Å apart, and corrected them likewise. That changed their energies by +0.01 eV at 0. In that cell they and the perfect crystal were last relaxed with four k-points in place of one, which by itself changed their energies by up to 0.01 eV. The results include those changes, while the structures are the first cell's. Any other charge takes the change of the nearest one that was repeated. Counting from the valence-band top, the first cell alone gave no level in the gap.", "The defect is neutral at every Fermi level, with no level in the gap.", "At a charge of 0, it has 6 Se at 2.53 Å, where W had 6 Se at 2.53 Å.", "Each layer's mean position in its plane was held, since in a supercell one defect can make whole layers slide, as it couldn't in a large crystal. Where Mo has a partly filled d or f shell, its levels are less sure, since r²SCAN misplaces such a shell. No run was made at a negative charge, since the search stops where PBEsol shows no level of the defect's own for more electrons, so such a state isn't ruled out.", "The chemical potentials rest on energies at 0 K in r²SCAN+rVV10, by our DFT code, of the elements, the host and any competing phases, each relaxed within its symmetry and searched for lower magnetic states in small cells. Those phases were picked from lists of known and predicted crystals by earlier calculations and learned potentials' estimates, so one may have been missed. Unmeasured cells that seem to be only the host with a little of the guest weren't counted.", "The formation energy depends only on the difference between the two chemical potentials, and other pairs may give the same.", "The potentials depend on a compound of which our lists have no measured structure. If it isn't really so stable, the defect would usually cost less."], "on HSE06": ["Our DFT code then relaxed the perfect cell and one of the defect's structures in HSE06, on the same lattice but without dispersion forces. The perfect cell's atoms moved by up to 0.01 Å, which gained 0.03 eV, and the defect's structures were given the same moves beforehand. The valence-band top and the gap of 1.51 eV are HSE06's by our DFT code for the crystal's own cell, whose atoms were relaxed likewise, but on a k-mesh and with its symmetry kept. That widened the gap by 0.01 eV.", "At each structure's end our DFT code searched for a lower electronic state, with the net spin free. The atoms were held in that search, so it can miss a state that is lower only once they have moved. For the states that count it found none more than 0.03 eV lower.", "With r²SCAN+rVV10, VASP also relaxed the states that are stable or nearly so in a larger supercell, of 114 atoms whose images lie 14.4 Å apart, and corrected them likewise. That changed their energies by +0.01 eV at 0. In that cell they and the perfect crystal were last relaxed with four k-points in place of one, which by itself changed their energies by up to 0.01 eV. HSE06 wasn't run in that cell, and its energies at those charges are given the same changes. Any other charge takes the change of the nearest one that was repeated.", "The defect is neutral at every Fermi level, with no level found in the gap. No positive state was found to be stable in the gap. No negative state was found to be stable in the gap.", "Counting from the valence-band top, the study from r²SCAN+rVV10's energies, in HSE06's gap of 1.50 eV on r²SCAN's structure, has no level in the gap.", "At a charge of 0, it has 6 Se at 2.52 Å, where W had 6 Se at 2.52 Å.", "The defect's own relaxation in HSE06 gained 0.00 eV at 0.", "Each layer's mean position in its plane was held, since in a supercell one defect can make whole layers slide, as it couldn't in a large crystal. Where Mo has a partly filled d or f shell, its levels are less sure, since its starting structures and spins come from semilocal functionals, and a hybrid too can misplace such a shell. No run was made at a negative charge, since the search stops where PBEsol shows no level of the defect's own for more electrons, so such a state isn't ruled out."], "on DD-RSH-CAM": ["Our DFT code then relaxed the perfect cell and one of the defect's structures in DD-RSH-CAM, on the same lattice but without dispersion forces. The perfect cell's atoms moved by up to 0.01 Å, which gained 0.02 eV, and the defect's structures were given the same moves beforehand. The valence-band top and the gap of 1.51 eV are DD-RSH-CAM's by our DFT code for the crystal's own cell, whose atoms were relaxed likewise, but on a k-mesh and with its symmetry kept. That widened the gap by 0.01 eV. DD-RSH-CAM's share of exact exchange falls from 100% at short range to 8% at long range, which is the inverse of the crystal's electronic permittivity, and is half way between at 0.4 Å. Where a band edge is made of d levels whose shell isn't full, DD-RSH-CAM's gap can be far too wide: by 1 to 3 eV in the monoxides from MnO to NiO (Liu et al., 2020, J. Phys.: Condens. Matter 32, 015502). In our tests it is 0.7 eV too wide in TiO₂, whose shell is empty, and in LiCoO₂, whose cobalt has no moment, it is 6.5 eV where HSE06 gives 4.2.", "At each structure's end our DFT code searched for a lower electronic state, with the net spin free. The atoms were held in that search, so it can miss a state that is lower only once they have moved. For the states that count it found none more than 0.03 eV lower.", "With r²SCAN+rVV10, VASP also relaxed the states that are stable or nearly so in a larger supercell, of 114 atoms whose images lie 14.4 Å apart, and corrected them likewise. That changed their energies by +0.01 eV at 0. In that cell they and the perfect crystal were last relaxed with four k-points in place of one, which by itself changed their energies by up to 0.01 eV. DD-RSH-CAM wasn't run in that cell, and its energies at those charges are given the same changes. Any other charge takes the change of the nearest one that was repeated.", "The defect is neutral at every Fermi level, with no level found in the gap. No positive state was found to be stable in the gap. No negative state was found to be stable in the gap.", "Counting from the valence-band top, the study from r²SCAN+rVV10's energies, in HSE06's gap of 1.5 eV, has no level in the gap.", "At a charge of 0, it has 6 Se at 2.52 Å, where W had 6 Se at 2.52 Å.", "The defect's own relaxation in DD-RSH-CAM gained 0.00 eV at 0.", "Each layer's mean position in its plane was held, since in a supercell one defect can make whole layers slide, as it couldn't in a large crystal. Where Mo has a partly filled d or f shell, its levels are less sure, since its starting structures and spins come from semilocal functionals, and a hybrid too can misplace such a shell. No run was made at a negative charge, since the search stops where PBEsol shows no level of the defect's own for more electrons, so such a state isn't ruled out."]}, "run_times": ["HSE06 single point, with a search for lower states, in our DFT code (54 atoms): 301 s on 8 vCPUs (AMD EPYC).", "HSE06 relaxation, with a search for lower states, in our DFT code, 2 runs (54 atoms): 198 to 344 s each on 8 vCPUs (AMD EPYC).", "HSE06 band edges of the host in our DFT code (6 atoms): 7 s on 16 vCPUs (AMD EPYC).", "HSE06 relaxation of the host's own cell in our DFT code (6 atoms): 26 s on 8 vCPUs (Intel Xeon).", "HSE06 band edges of the host in our DFT code (6 atoms): 41 s on 8 vCPUs (Intel Xeon).", "DD-RSH-CAM single point, with a search for lower states, in our DFT code (54 atoms): 548 s on 8 vCPUs (AMD EPYC).", "DD-RSH-CAM relaxation, with a search for lower states, in our DFT code, 2 runs (54 atoms): 205 to 982 s each on 8 vCPUs (AMD EPYC, Intel Xeon).", "DD-RSH-CAM band edges of the host in our DFT code (6 atoms): 7 s on 16 vCPUs (AMD EPYC).", "DD-RSH-CAM relaxation of the host's own cell in our DFT code (6 atoms): 17 s on 8 vCPUs (Intel Xeon).", "DD-RSH-CAM band edges of the host in our DFT code (6 atoms): 17 s on 8 vCPUs (AMD EPYC).", "HSE06 single point of a reference in our DFT code, 2 runs (1 atoms): 11 to 14 s each on 8 vCPUs (AMD EPYC).", "r²SCAN+rVV10 single point, with a search for lower states, in our DFT code, 2 runs (54 atoms): 150 to 195 s each on 8 vCPUs (AMD EPYC, Intel Xeon).", "r²SCAN+rVV10 single point of a reference in our DFT code, 2 runs (1 atoms): 3 to 4 s each on 8 vCPUs (AMD EPYC)."]}